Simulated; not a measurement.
{"formula": "La2ZnIrO6", "space_group": "P2_1/c", "property": "band gap", "method": {"name": "HSE06, without phonons or spin–orbit coupling", "program": "The DFT code (and the DFT code for the ground state's spin–orbit coupling)", "known_error": "In our one test on a magnet of a 4d or 5d metal HSE06's gap was about 2 eV wider than the measured one, and in 44 magnetic insulators of 3d metals it missed by 0.7 eV on average."}, "notes": ["The least direct gap is taken within one spin.", "HSE06's band edges were sought on its k-mesh, at points where the ground state's bands lie at or near their edges, and where its own levels pointed to a narrower gap. So a place that symmetry doesn't fix is usually taken from those bands, and is only rough.", "HSE06 with spin–orbit coupling isn't set up here for magnets.", "Spin–orbit coupling, which is left out, may change this gap.", "An atomic sphere holds only a third to three quarters of a 4d or 5d ion's spin.", "Coordinates of k are in the reciprocal axes of the conventional cell.", "The remaining notes are on the crystal's structure and ground state.", "The ground state's two gaps alone don't show whether spin–orbit coupling has inverted the bands.", "The magnetic orders were compared without spin–orbit coupling, which is strong on Ir, and can change which is lowest.", "r²SCAN can choose the wrong magnetic order, or give one to a crystal that really has none."], "caution": "Some of these results are doubtful; see the notes after them.", "values": {"band_gap_eV": 1.42, "gap_type": "indirect, but nearly direct", "valence_top_at": "near k = (0.5, 0.4, −0.11)", "conduction_bottom_at": "zone-boundary point k = (0.5, 0, 0)", "least_direct_gap_eV": 1.45, "least_direct_gap_at": "near k = (0.5, 0.4, 0)", "band_gap_with_spin_orbit_eV": null, "sizes_of_the_largest_moments_within_atomic_spheres_μB": {"Ir": 0.51}}, "measured": ["Measured: ordered moment 0.87 μB (monoclinic double perovskite, for Ir, 1.8 K, neutron powder diffraction)."], "structure": {"cell": {"a": 5.592, "b": 5.72, "c": 9.633, "beta": 125.12}, "sites": [["La", "4e", 0.2349, 0.0521, 0.7487], ["Zn", "2a", 0, 0, 0], ["Ir", "2d", 0.5, 0, 0.5], ["O", "4e", 0.1552, 0.2053, 0.4515], ["O", "4e", 0.2586, 0.7132, 0.4544], ["O", "4e", 0.3429, 0.0192, 0.2543]], "relaxed_in": "r²SCAN", "starting_structure": "a calculated one from the Materials Project"}, "ground_state": {"method": "r²SCAN", "program": "The DFT code, and the DFT code for spin–orbit coupling, in r²SCAN's locally collinear form", "energy_above_hull_meV_per_atom": 12, "band_gap_eV": 0.17, "band_gap_with_spin_orbit_eV": 0.35, "magnetic_order": "ferromagnetic", "kind_of_order_is_decided_in_this_method": false}, "notes_on_the_results": {"notes": ["Both edges belong to the minority spin.", "HSE06 can hold up moments and open a false gap in a compound of a 4d or 5d metal that is really a metal, as many ruthenates and molybdates are.", "The remaining notes are on the crystal's structure and ground state.", "The magnetic order is undecided, since the lowest states are too close to rank with confidence.", "The gap depends on the order: in r²SCAN and on the same k-points, another state, with opposed spins and no net moment, has a gap that is 0.16 eV wider.", "Spin–orbit coupling takes the ground state's largest spin moment from 0.47 to 0.13 μB.", "The two runs' gaps are 0.35 eV with the coupling and 0.19 eV without it. The gap with the coupling is given as it stands, so its difference from the ground state's own gap includes the change of PAW data. With the coupling, single spins ended up to 68° from their starting order and axis, so its changes include that.", "With spin–orbit coupling, Ir's spin density can point many ways within each atom, and r²SCAN has no unique form for that. The run with it takes the locally collinear form, which follows the spin's direction at each point. The gap and Ir's spin can depend strongly on that choice, and on the code. The projected form, which is the DFT code's default and takes only the spin along one axis, tends to give narrower gaps, and the multicollinear form wider ones. None is known to be the most accurate."]}, "run_times": {"this_property": ["HSE06 single point with band energies, 2 runs (20 atoms, 36 k-points, spin-polarised): 4.8 min (bands at 4 k-points) and 8.5 min (bands at 9 k-points) on 16 vCPUs (AMD EPYC)."]}}